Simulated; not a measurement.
{"formula": "Cs3RbCa2F9", "space_group": "P-3m1", "property": "orbital make-up of the electronic states", "method": {"name": "r²SCAN, with Löwdin's projections of the states", "program": "our DFT code", "known_error": "In our tests on 61 crystals, our DFT code and VASP agreed within 0.05 eV on a centre and 1 point on a share nine times in ten, but another choice of orbitals often changes a share by 10 to 60% of itself, and typically moves a centre by 0.1 eV, or by 0.3 for an early metal's d and 0.7 for a metal's p."}, "notes": ["Our DFT code projects the states on free atoms' orbitals, made orthogonal by Löwdin's method, and our own script averages over energy, so counts and shares are approximate.", "A shell's centre is the mean energy of the middle 80% of its filled states, over all its element's atoms, and its marks are the means around their 10% and 90% points. Its count includes its share of the bonds, so a formally empty shell has one too.", "What a shell has below the lowest energy that is counted, as in the 2s bands of N, O and F, is left out, so its count can be short.", "Energies are from the Fermi level, and states are counted down to −12 eV, or −17 for Cs 5p and Rb 4p. A shell may have gaps between its marks, so its centre is a mean and needn't be a level. Weight in a distant band can pull a mark far out, and the centre too.", "Densities of states are of both spins, and are converged to about 5%, except beside narrow peaks and in dips. Those at the Fermi level are averaged over about 0.1 eV, so beside a steep edge they take in its tail.", "The empty d shells of Cs and Rb aren't projected on, though those of Ca, Sr and Ba are. So the other atoms' figures take in part of that weight, and can read up to about a fifth higher than they would beside one of those three.", "The rest of the states lies in shells that aren't named, such as most elements' outer s, or in no orbital, as between the atoms. Most metals' empty p shells aren't projected on, so their neighbours' counts and shares take in part of that weight.", "The empty d shell of Ca is projected on for the shares, and not for the counts.", "The d shell of Ca is wide enough to take in part of the neighbours' states, so its weight at the Fermi level can be too high.", "These states are calculated without spin–orbit coupling, which would split Cs 5p and Rb 4p.", "The remaining notes are on the crystal's structure and ground state.", "r²SCAN can give a metal moments that are too large, or that the real one lacks, and can choose the wrong order."], "caution": "The crystal's structure or ground state is in some doubt; see the notes after the results.", "values": {"filled_shells": {"Cs 5p": {"electrons_per_atom": 5.9, "centre_eV": -4.78, "lower_mark_eV": -4.9, "upper_mark_eV": -4.5}, "Rb 4p": {"electrons_per_atom": 5.9, "centre_eV": -6.5, "lower_mark_eV": -6.5, "upper_mark_eV": -5.4}, "F 2p": {"electrons_per_atom": 5.7, "centre_eV": -0.72, "lower_mark_eV": -1.3, "upper_mark_eV": -0.2}}, "states_at_the_fermi_level_per_eV_per_atom": 0.93, "mean_states_per_eV_per_atom_in_ranges_from_the_fermi_level": {"−1.5 to 0 eV": 2.31, "−0.3 to 0 eV": 1.4, "0 to 0.3 eV": 0.21, "0 to 1.5 eV": 0.043}, "shares_at_the_fermi_level_percent": {"F 2p": 97, "the rest": 3}, "states_at_the_fermi_level_per_eV_per_atom_of_its_element": {"Ca 3d": 0.02, "F 2p": 1.51}}, "structure": {"cell": {"a": 6.618, "c": 8.286}, "sites": [["Cs", "1a", 0, 0, 0], ["Cs", "2d", "1/3", "2/3", 0.349], ["Rb", "1b", 0, 0, 0.5], ["Ca", "2d", "1/3", "2/3", 0.8591], ["F", "3e", 0.5, 0, 0], ["F", "6i", 0.1837, 0.8163, 0.6887]], "relaxed_in": "r²SCAN", "starting_structure": "a calculated one from the Alexandria database"}, "ground_state": {"method": "r²SCAN", "program": "our DFT code", "energy_above_hull_meV_per_atom": 75, "magnetic_order": "ferromagnetic", "kind_of_order_is_decided_in_this_method": false}, "notes_on_the_results": {"notes": ["Within 1.5 eV of the Fermi level the density of states, per eV and atom and averaged over about 0.1 eV, is highest (3.65) at −0.45 eV. It stays above half of that from −1.28 to −0.23 eV. Within 1.5 eV of the Fermi level it is lowest (0.000) at the upper end of that range.", "The remaining notes are on the crystal's structure and ground state.", "The magnetic order is undecided, since the lowest states are too close to rank with confidence.", "The ground state's Fermi level lies less than 0.1 eV below a gap of about 7.3 eV, with 1 hole between them for every 15 atoms. The crystal's carriers and moments are those of holes in its anions' p bands. A functional without exact exchange spreads such holes too far, and so can a hybrid on the same symmetric structure. A real crystal would probably trap them, on single anions or in bonds between two, and not be a magnetic metal."]}, "run_times": {"this_property": ["Our DFT code, r²SCAN single point with density of states, 2 runs (15 atoms, 180 k-points, 1,152-point k-mesh for the density of states, spin-polarised): 64 to 88 s each on 16 vCPUs (Intel Xeon).", "Of these, the runs added for the analysis of the shells (methods run: r²SCAN) used 23 vCPU-minutes.", "Of these, the runs added for the analysis of the Fermi level (methods run: r²SCAN) used 17 vCPU-minutes.", "A calculation may also rest on runs that weren't added for it."]}}